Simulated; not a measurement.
{"formula": "Ce3Rh2Ge2", "space_group": "Pbcm", "property": "orbital make-up of the electronic states", "method": {"name": "r²SCAN, with Löwdin's projections of the states", "program": "our DFT code", "known_error": "In our tests on 61 crystals, our DFT code and VASP agreed within 0.05 eV on a centre and 1 point on a share nine times in ten, but another choice of orbitals often changes a share by 10 to 60% of itself, and typically moves a centre by 0.1 eV, or by 0.3 for an early metal's d and 0.7 for a metal's p."}, "notes": ["Our DFT code projects the states on free atoms' orbitals, made orthogonal by Löwdin's method, and our own script averages over energy, so counts and shares are approximate.", "A shell's centre is the mean energy of the middle 80% of its filled states, over all its element's atoms, and its marks are the means around their 10% and 90% points. Its count includes its share of the bonds, so a formally empty shell has one too.", "Energies are from the Fermi level, and states are counted down to −12 eV, or −17 for Ce 5d, Ge 4s and Ge 4p. A shell may have gaps between its marks, so its centre is a mean and needn't be a level. Weight in a distant band can pull a mark far out, and the centre too.", "Densities of states are of both spins, and are converged to about 5%, except beside narrow peaks and in dips. Those at the Fermi level are averaged over about 0.1 eV, so beside a steep edge they take in its tail.", "The rest of the states lies in shells that aren't named, such as most elements' outer s, or in no orbital, as between the atoms. Most metals' empty p shells aren't projected on, so their neighbours' counts and shares take in part of that weight.", "The d shell of Ce is wide enough to take in part of the neighbours' states, so its weight in the filled states and at the Fermi level can be too high.", "These states are calculated without spin–orbit coupling, which would split Ce 4f.", "The remaining notes are on the crystal's structure and ground state.", "r²SCAN leaves the 4f electron of trivalent Ce at the Fermi level, which can make an insulator a metal. A partly filled 4f shell has several states in r²SCAN, and a calculation can end in one that is up to 0.1 eV per atom above the lowest.", "r²SCAN can give a metal moments that are too large, or that the real one lacks, and can choose the wrong order."], "caution": "The crystal's structure or ground state is in some doubt; see the notes after the results.", "structure": {"cell": {"a": 5.594, "b": 8.173, "c": 13.426}, "sites": [["Ce", "4d", 0.1466, 0.2416, 0.25], ["Ce", "8e", 0.3422, 0.6028, 0.0957], ["Rh", "8e", 0.1139, 0.5429, 0.5927], ["Ge", "4c", 0.1672, 0.25, 0], ["Ge", "4d", 0.3538, 0.8902, 0.25]], "relaxed_in": "r²SCAN", "starting_structure": "a calculated one from the Materials Project"}, "values": {"filled_shells": {"Ce 5d": {"electrons_per_atom": 2.1, "centre_eV": -2.37, "lower_mark_eV": -6.0, "upper_mark_eV": -0.4}, "Ce 4f": {"electrons_per_atom": 1.2, "centre_eV": -0.41, "lower_mark_eV": -2.2, "upper_mark_eV": -0.1}, "Rh 4d": {"electrons_per_atom": 8.3, "centre_eV": -2.73, "lower_mark_eV": -4.0, "upper_mark_eV": -1.4}, "Ge 4s": {"electrons_per_atom": 1.3, "centre_eV": -8.68, "lower_mark_eV": -9.1, "upper_mark_eV": -5.9}, "Ge 4p": {"electrons_per_atom": 2.8, "centre_eV": -2.48, "lower_mark_eV": -4.3, "upper_mark_eV": -0.7}}, "states_at_the_fermi_level_per_eV_per_atom": 1.06, "mean_states_per_eV_per_atom_in_ranges_from_the_fermi_level": {"−1.5 to 0 eV": 0.87, "−0.3 to 0 eV": 1.56, "0 to 0.3 eV": 0.72, "0 to 1.5 eV": 2.54}, "shares_at_the_fermi_level_percent": {"Ce 4f": 64, "Ce 5d": 19, "Rh 4d": 7, "Ge 4p": 7, "the rest": 3}, "states_at_the_fermi_level_per_eV_per_atom_of_its_element": {"Ce 5d": 0.46, "Ce 4f": 1.58, "Rh 4d": 0.27, "Ge 4s": 0.011, "Ge 4p": 0.25}}, "ground_state": {"method": "r²SCAN", "program": "our DFT code", "energy_above_hull_meV_per_atom": 0, "magnetic_order": "antiferromagnetic", "kind_of_order_is_decided_in_this_method": false}, "notes_on_the_results": {"notes": ["Within 1.5 eV of the Fermi level the density of states, per eV and atom and averaged over about 0.1 eV, is highest (5.88) at the upper end of that range. Within 1.5 eV of the Fermi level it is lowest (0.42) at −0.65 eV.", "The remaining notes are on the crystal's structure and ground state.", "The magnetic order is undecided, since the lowest states are too close to rank with confidence."]}, "run_times": {"this_property": ["Our DFT code, r²SCAN single point with density of states, with its SCF unconverged (56 atoms, 60 k-points, 240-point k-mesh for the density of states, spin-polarised): 29 min on 16 vCPUs (Intel Xeon).", "Our DFT code, r²SCAN single point with density of states (56 atoms, 60 k-points, 240-point k-mesh for the density of states, spin-polarised): 2.4 h on 32 vCPUs (Intel Xeon).", "Together these used 85 vCPU-hours."]}}